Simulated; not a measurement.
{"formula": "Zr4NbFe5", "space_group": "P4/mmm", "property": "electric field gradients and quadrupole couplings", "method": {"name": "r²SCAN", "program": "dft", "known_error": "In our tests on 74 crystals, none a known magnet or with a U, 83 quadrupole couplings lay typically 10% from the measured ones, but small ones can be far off, and in four salts with nearly degenerate d orbitals Fe's Mössbauer splittings were mostly 1.6 to 3 times too large."}, "notes": ["The gradients are for atoms at rest. Vzz is the tensor's principal value of largest size. A coupling is the size of eQVzz/h, for the isotope's tabulated quadrupole moment Q (Stone, IAEA, INDC(NDS)-0833, 2021). A site's number counts its element's sites in the structure's order.", "The gradients are those of the magnetic state, whose order, uneven filling of the orbitals or slight distortion can give a site a gradient or an asymmetry that the structure's symmetry forbids. Where it makes a site's atoms differ, the largest is given. An NQR line leaves out the hyperfine field of that order, which would split it.", "The remaining notes are on the crystal's structure and ground state.", "r²SCAN puts the magnetic metals Cr, Fe and Co too low in energy beside many of their compounds, so one that has been made can seem unstable, most of all where that element is among its competing phases.", "r²SCAN can give a metal moments that are too large, or that the real one lacks, and can choose the wrong order."], "caution": "Some of these results are doubtful; see the notes after them.", "values": {"sites": {"Zr1": {"Vzz_1e21_V_per_m2": -2.07, "asymmetry": 0.96, "isotope": "91Zr", "quadrupole_coupling_size_MHz": 8.8, "highest_NQR_line_MHz": 2.34}, "Zr2": {"Vzz_1e21_V_per_m2": 1.88, "asymmetry": 0.75, "isotope": "91Zr", "quadrupole_coupling_size_MHz": 8.02, "highest_NQR_line_MHz": 2.21}, "Nb": {"Vzz_1e21_V_per_m2": -2.44, "asymmetry": 0.48, "Vzz_axis": "at right angles to c", "isotope": "93Nb", "quadrupole_coupling_size_MHz": 18.9, "highest_NQR_line_MHz": 3.08}, "Fe1": {"Vzz_1e21_V_per_m2": -1.29, "asymmetry": 0.95}, "Fe2": {"Vzz_1e21_V_per_m2": 1.09, "asymmetry": 0.72}, "Fe3": {"Vzz_1e21_V_per_m2": 1.49, "asymmetry": 0.86}}}, "structure": {"cell": {"a": 3.147, "c": 15.964}, "sites": [["Zr", "2g", 0, 0, 0.1982], ["Zr", "2g", 0, 0, 0.3993], ["Nb", "1a", 0, 0, 0], ["Fe", "1d", 0.5, 0.5, 0.5], ["Fe", "2h", 0.5, 0.5, 0.0916], ["Fe", "2h", 0.5, 0.5, 0.2975]], "relaxed_in": "r²SCAN", "starting_structure": "a guess, made by putting other elements into a known structure and scaling its cell"}, "ground_state": {"method": "r²SCAN", "program": "dft", "energy_above_hull_meV_per_atom": 138, "magnetic_order": "antiferromagnetic"}, "notes_on_the_results": {"notes": ["By Löwdin's projections, Nb's d orbitals hold 4.42 electrons, and dxy + dx²−y² − (dxz + dyz)/2 − dz² is 0.00, with z along the axis of Vzz. These counts move charge from anions to cations, so they compare only between sites with like neighbours, and to about 0.03 electron. A positive imbalance makes Vzz more positive, but uneven p orbitals, which aren't counted, often outweigh it.", "At Zr1, Zr2, Fe1, Fe2 and Fe3, a coarser mesh of k-points may change the gradient by up to a quarter, or by 0.04 × 10²¹ V/m² where it is small.", "Where the asymmetry is near 1, Vzz's sign and axis say little.", "The remaining notes are on the crystal's structure and ground state.", "In its magnetic order, a distortion strains the crystal by up to 1.0%, which is averaged out in the structure that is given."]}, "run_times": {"this_property": ["r²SCAN single point with electric field gradients, 2 runs (20 atoms, spin-polarised): 54 s (312 k-points) and 86 s (588 k-points) on 16 vCPUs (AMD EPYC).", "r²SCAN single point (20 atoms, 256 k-points, spin-polarised): 53 s on 16 vCPUs (AMD EPYC).", "Together these used 51 vCPU-minutes."]}}